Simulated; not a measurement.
{"formula": "LaAcCuS4", "space_group": "P2_1/m", "property": "Bader charges", "method": {"name": "r²SCAN, with Bader's analysis of the density", "program": "our DFT code", "known_error": "In our tests on over 100 crystals, our DFT code's and VASP's mean charges of an element differed by 0.01 e in the median, and by about 0.3 e at most, in perchlorates, where our DFT code's match a calculation with all the electrons."}, "notes": ["Sites are numbered by element in the order of the structure's list, and are given only where an element's atoms differ by 0.05 e or more.", "A Bader charge is not an oxidation state: in a salt it's usually smaller, and in an alloy it also counts how the atoms share the space.", "Our own script averages the atoms' charges, and gives any maximum of the density on a bond between two like atoms of a non-metal or metalloid to those atoms.", "Electrons between the atoms, as in an electride, count as an atom's unless the density has a maximum there.", "The values leave out spin–orbit coupling."], "structure": {"cell": {"a": 6.882, "b": 5.849, "c": 8.396, "beta": 107.46}, "sites": [["La", "2e", 0.2428, 0.25, 0.4387], ["Cu", "2e", 0.741, 0.25, 0.3132], ["Ac", "2e", 0.2269, 0.25, 0.9304], ["S", "2e", 0.9186, 0.25, 0.5912], ["S", "2e", 0.9273, 0.25, 0.1239], ["S", "4f", 0.4901, 0.5115, 0.2492]], "relaxed_in": "r²SCAN", "starting_structure": "a calculated one from the Alexandria database"}, "values": {"mean_charges_e": {"La": 1.91, "Cu": 0.48, "Ac": 2.09, "S": -1.12}, "charges_of_unlike_sites_e": {"S1": -1.22, "S2": -1.27, "S3": -1.0}, "mean_basin_volumes_Å3": {"La": 20.5, "Cu": 12.4, "Ac": 23.6, "S": 26.2}}, "ground_state": {"method": "r²SCAN", "program": "our DFT code", "energy_above_hull_meV_per_atom": 12, "magnetic_order": "none"}, "run_times": {"this_property": ["Our DFT code, r²SCAN single point with Bader charges (14 atoms, 294 k-points): 83 s on 16 vCPUs (Intel Xeon)."]}}